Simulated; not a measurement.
{"formula": "In2TeSe2", "space_group": "I4_1md", "property": "point defect", "of": {"defect": "interstitial Te"}, "method": {"name": "HSE06 supercell at one k-point, with the atoms held where r²SCAN+rVV10 left them after a search in PBEsol, and corrected for its size", "program": "VASP 6.6.1, with our DFT code for the band gap and the permittivities, and pydefect 0.10.1 for the correction", "known_error": "This sort of defect wasn't checked systematically, but donors' levels deeper than 0.1 eV were 0.3 eV from measured ones on average, and anion vacancies' 0.5 eV."}, "notes": ["Charges from +4 to −2 were calculated, in a supercell of 50 atoms whose images lie 11.4 Å apart. There, at one mean-value k-point, away from Γ, VASP relaxed 34 defect structures with PBEsol, and then, with r²SCAN+rVV10, the best at each charge that the defect held. A relaxation stops, often at its first step in the second functional, once it is predicted to gain under 4 meV more in the first or 8 meV in the second, and that gain is counted. One that runs out of steps may have up to 50 meV left. The size correction (after Kumagai and Oba) uses a static permittivity of 7.5 to 9.4 by axis.", "Only its likeliest places were calculated, so a lower one may have been missed. Only the nearest neighbours are listed, so longer bonds may be left out.", "The remaining notes are on the crystal's structure and ground state.", "The gap in r²SCAN+rVV10 is typically 20 to 30% too narrow, by our tests.", "With spin–orbit coupling a gap in r²SCAN+rVV10 is usually too narrow, so it needn't be nearer the real one than the gap without."], "caution": "Some of these results are doubtful; see the notes after them.", "structure": {"cell": {"a": 7.698, "c": 11.441}, "sites": [["In", "8b", 0, 0.2301, 0], ["Te", "4a", 0, 0, 0.5944], ["Se", "8b", 0, 0.2458, 0.2265]], "relaxed_in": "r²SCAN+rVV10", "starting_structure": "a calculated one, made by putting other elements into a structure from the Materials Project or the Crystallography Open Database and relaxing it with the learned potential PET-OMat"}, "values": {"host_band_gap_eV": 2.2, "stable_charges": [2, 0], "transition_levels": [{"charges": "+2/0", "above_valence_band_eV": 0.47, "below_conduction_band_eV": 1.73}]}, "ground_state": {"method": "r²SCAN+rVV10", "program": "our DFT code", "energy_above_hull_meV_per_atom": 9, "magnetic_order": "none"}, "notes_on_the_results": {"notes": ["VASP then ran HSE06 on six of the defect's structures and on the perfect cell, with the atoms held. Those are the states that were stable in r²SCAN or might become so, and the hybrid hasn't tested any other charge. The valence-band top is the perfect cell's highest level, moved by r²SCAN's step from its k-point to the true top, and the gap of 2.2 eV is HSE06's by our DFT code. These values leave out spin–orbit coupling, which narrows the ground state's gap by 0.16 eV.", "As the Fermi level rises through the gap, the defect's charge goes from +2 to 0. (+2/0) lies 0.47 eV above the valence-band top and 1.73 eV below the conduction-band bottom. It takes more than one electron at once (negative U), and there the charge +1 lies 0.40 eV higher. No negative state was found to be stable in the gap (though the crossing (0/−2) lies only 0.02 eV inside the conduction band).", "Counting from the valence-band top, the study from r²SCAN+rVV10's energies, in the same gap, has (+2/0) at 0.38 eV; (0/−2) at 2.09 eV.", "At a charge of 0, it has 2 In at 2.72 to 3.22 Å and 1 Te at 2.84 Å, and one Te atom has moved 1.3 Å away from it. At a charge of +2, it has 3 Te at 2.85 to 3.13 Å and 1 Se at 2.98 Å, and one Te atom has moved 1.3 Å away from it.", "At a charge of +4, +2 and −2 at least one starting structure didn't settle, or rearranged the whole cell, and is left out."]}, "run_times": {"this_property": ["Our DFT code, r²SCAN single point, 2 runs (10 atoms): 5 s (3×3×3 k-mesh) and 22 s (5×5×5 k-mesh) on 4 vCPUs.", "Our DFT code, r²SCAN single point with band energies (10 atoms, 3×3×3 k-mesh, bands at 42 k-points): 10 s on 16 vCPUs (Intel Xeon).", "Our DFT code, r²SCAN single point with band energies, 2 runs (10 atoms): 6 s (3×3×3 k-mesh, bands at 3 k-points) and 13 s (75 k-points, bands at 4 k-points) on 4 vCPUs.", "Our DFT code, HSE06 single point with band energies (10 atoms, 3×3×3 k-mesh, bands at 1 k-point): 40 s on 16 vCPUs (Intel Xeon).", "Our DFT code, r²SCAN DFPT Γ-point phonons, permittivity and Born charges with their ground state (10 atoms, 75 k-points, further k-points of its own for the field's response): 46 s on 16 vCPUs (AMD EPYC).", "pydefect, finite-size charge corrections, 37 runs: 2 to 4 s each on 4 vCPUs, summing to 90 s.", "Its runs, timed or not, include those on the perfect crystal, and the semilocal search for the defect's structures."]}}